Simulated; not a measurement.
{"formula": "Ba4Nb2TeO12", "space_group": "R3m", "property": "point defect", "of": {"defect": "Nb on Te's site"}, "method": {"name": "r²SCAN supercell at one k-point, searched from several starting structures in PBEsol, relaxed in VASP, given its energies by single points in our DFT code, corrected for its size, and set against HSE06's band edges", "program": "VASP 6.6.1 for the supercells' structures, with our DFT code for their energies, our DFT code for the band edges and the permittivity, and pydefect 0.10.1 for the correction", "known_error": "This sort of defect wasn't checked systematically, but donors' levels deeper than 0.1 eV were 0.4 eV from measured ones on average, and anion vacancies' 0.6 eV; formation energies were 0.5 eV off for Schottky and Frenkel pairs, nearly all in halides, and a like calculation of neutral oxygen vacancies was 0.8 eV off. All those tests but the oxygen vacancies' had VASP's energies for the supercells, and not our DFT code's. The cells weren't relaxed again in our DFT code, which would usually change the energies only slightly."}, "notes": ["Charges from +1 to −1 were calculated, in a supercell of 57 atoms whose images lie 10.0 Å apart. There, at one mean-value k-point, away from Γ, VASP relaxed nine defect structures with PBEsol, and then, with r²SCAN, the best at each charge that the defect held. A relaxation stops, often at its first step in the second functional, once it is predicted to gain under 4 meV more in the first or 8 meV in the second, and that gain is counted. One that runs out of steps may have up to 50 meV left. The size correction (after Kumagai and Oba) uses a static permittivity of 17 to 35 by axis.", "Where Nb has a partly filled d or f shell, its levels are less sure, since r²SCAN misplaces such a shell.", "This Nb has no valence electron left to give once the defect's charge is −1, so at +1 the further holes are on the host's atoms. Only the nearest neighbours are listed, so longer bonds may be left out. In such a compound of Nb, HSE06's gap may be too wide as well as too narrow, and the levels' depths err with it. The edges' error also passes into the formation energies of charged states, and of those with a shallow or localised carrier.", "The remaining notes are on the crystal's structure and ground state.", "In a wide-gap oxide of Ti, V, Nb, Ta, Mo or W, the gap in r²SCAN is typically 0 to 15% below the measured edge of absorption, by our tests."], "values": {"host_band_gap_eV": 4.43, "stable_charges": [1, -1], "transition_levels": [{"charges": "+1/-1", "above_valence_band_eV": null, "below_conduction_band_eV": null}], "formation_energy_with_fermi_level_at_valence_band_top_eV": {"+1": null, "-1": 2.27}, "formation_energy_with_fermi_level_in_mid_gap_eV": 0.05, "growth_for_these_energies": {"favours_the_defect": "most", "chemical_potentials_from_elements_at_0_K_eV": {"Nb": -8.29, "Te": -1.93}, "in_equilibrium_with": ["O₂ gas at 1000 K and 1 bar", "solid Ba₅Nb₄O₁₅ from the Materials Project", "solid Ba₃Te₂O₉ from the Materials Project", "solid Ba₃TeO₆ (structure by analogy)"]}, "opposite_growth": {"chemical_potentials_from_elements_at_0_K_eV": {"Nb": -7.73, "Te": -1.26}, "in_equilibrium_with": ["solid Ba₅Nb₄O₁₅ from the Materials Project", "solid Ba₃Te₂O₉ from the Materials Project", "solid BaTeO₃ from the Materials Project"], "adds_to_formation_energy_eV": 0.11}}, "structure": {"cell": {"a": 5.793, "c": 28.393}, "sites": [["Ba", "3a", 0, 0, 0], ["Ba", "3a", 0, 0, 0.1478], ["Ba", "3a", 0, 0, 0.4228], ["Ba", "3a", 0, 0, 0.576], ["Nb", "3a", 0, 0, 0.2854], ["Nb", "3a", 0, 0, 0.8642], ["Te", "3a", 0, 0, 0.7063], ["O", "9b", 0.161, 0.839, 0.7402], ["O", "9b", 0.1695, 0.8305, 0.5023], ["O", "9b", 0.1711, 0.8289, 0.9172], ["O", "9b", 0.1721, 0.8279, 0.3299]], "relaxed_in": "r²SCAN", "starting_structure": "a guess, made by putting other elements into another crystal's structure, and relaxing or resizing it with learned potentials"}, "ground_state": {"method": "r²SCAN", "program": "our DFT code", "energy_above_hull_meV_per_atom": 1, "magnetic_order": "none"}, "notes_on_the_results": {"notes": ["Aligned by the mean electrostatic potential, HSE06's valence-band top lies 0.80 eV below r²SCAN's, and its conduction-band bottom 0.33 eV above r²SCAN's, whose gap is 3.31 eV with the supercell's settings. These values leave out spin–orbit coupling, which narrows the ground state's gap by 0.02 eV. Unless it is said below, a deep level stays put while those edges move, so its depth changes by that edge's shift.", "The formation energies and levels are from single points in our DFT code with r²SCAN, at the same k-point, on the structures that VASP relaxed: the perfect cell's and the defect's at charges of +1, 0 and −1, and also as the trapped hole distorts it. The elements' energies are our DFT code's too, as the chemical potentials are. The structures, the spins, the orbitals that decide which states count and the relaxation that follows a capture are VASP's. So are r²SCAN's own gap and band edges above.", "At a charge of −1, it has 6 O at 1.87 to 2.26 Å, where Te had 6 O at 1.88 to 2.03 Å. At a charge of +1, it has 5 O at 1.83 to 2.05 Å, where Te had 6 O at 1.88 to 2.03 Å (of which 1 O is now 2.25 Å away), and lies 0.3 Å off the site, and 2 O atoms have moved 0.7 to 0.8 Å off their sites, and two O have formed a bond of 1.49 Å.", "These energies put the crystal 1 meV per atom above its competing phases of other formulas, which is within the functional's error, so it is taken as level with them, which narrows the chemical potentials' range or fixes them.", "The following capture's numbers are only for information, and aren't settled, since one of its two states is never stable. At a charge of 0 the defect can capture an electron from the conduction-band bottom, which frees 3.78 eV. The atoms then move, by 2.7 amu^½ Å in mass-weighted distance, and give 1.28 eV to phonons, so the emission peaks at 2.50 eV. Of that relaxation, 0.41 eV is the correction for the cell's size, mostly for the ions' polarisation beyond it. The motion and its forces are only those within the cell. By the forces that set off that motion, the phonons' mean energy is 51 meV, and so the Huang–Rhys factor is 25. That makes the band 0.60 eV wide at half its height in the cold, and 0.69 eV at 300 K. The two states' parabolas cross 1.2 eV up, which is the classical barrier to capture without light. Any error in HSE06's gap passes into these energies. This capture is at the level (0/−1), 0.65 eV above the valence-band top and 3.78 eV below the conduction-band bottom. That isn't among the levels above, since the state at a charge of 0 misses being stable by 0.19 eV where it comes nearest. In that state the hole traps itself. 69% of its orbital is on one O, with 12% on another O nearby. The first O's bond to Nb, of 1.87 Å, lengthens by 0.18 Å, and its 4 bonds to Ba, of 2.71 to 2.94 Å, lengthen by between 0.02 and 0.08 Å.", "With the Fermi level at the valence-band top, the formation energy is 1.61 eV at a charge of 0. By these runs that charge is never stable.", "O₂ is taken as no richer than at 1000 K and 1 bar, and all else is at 0 K. With the Fermi level less than 2.17 eV below the conduction-band bottom its energy is below zero, so it would form until it had pushed the Fermi level back.", "With two or more holes, this defect may have a lower structure than the search found, since two O atoms can then bond, and not every pair was tried. So the values that this is likeliest to change aren't given, and the others are for the structures that were found."]}, "run_times": {"this_property": ["Our DFT code, r²SCAN single point (19 atoms, 32 k-points): 12 s on 4 vCPUs (AMD EPYC).", "Our DFT code, HSE06 single point with band energies (19 atoms, 25 k-points, bands at 3 k-points): 44 s on 16 vCPUs (AMD EPYC).", "Our DFT code, r²SCAN single point with band energies (19 atoms, 64 k-points, bands at 4 k-points): 14 s on 4 vCPUs (AMD EPYC).", "Our DFT code, r²SCAN DFPT Γ-point phonons, permittivity and Born charges with their ground state (19 atoms, 32 k-points, further k-points of its own for the field's response): 43 s on 16 vCPUs (AMD EPYC).", "pydefect, finite-size charge corrections, 16 runs: 2 to 3 s each on 4 vCPUs, summing to 35 s.", "Our DFT code, r²SCAN single point, 5 runs (57 atoms, 1 k-point): from 25 s to 89 s (spin-polarised) on 4 vCPUs (Intel Xeon), summing to 3.8 min.", "Our DFT code, r²SCAN single point with band energies (19 atoms, 64 k-points, bands at 13 k-points): 47 s on 4 vCPUs (Intel Xeon).", "Its runs, timed or not, include those on the perfect crystal, and any on an element, but not those behind its hull of competing phases."]}}